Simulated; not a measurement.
{"formula": "Ru2TiAl", "space_group": "P4/mmm", "property": "plasma frequency and Fermi velocity", "method": {"name": "r²SCAN", "program": "The DFT code and BoltzTraP2 26.3.1", "known_error": "In our tests on 28 metals, its plasma frequencies missed the measured ones by 13% in the median and were mostly too high, most of all in the magnets Fe and FeSn, at 1.7 and 2.6 times the measured."}, "notes": ["BoltzTraP2 interpolated the bands from 336 irreducible k-points. The sums over the Fermi surface are at 300 K, without spin–orbit coupling. The plasma frequency is Drude's, unscreened. All electrons are taken to have one mean free path λ, which isn't calculated. Correlations that make electrons heavier are left out."], "values": {"plasma_frequency_eV": 5.21, "rms_fermi_velocity_1e5_m_per_s": 5.03, "resistivity_times_mean_free_path_1e-16_ohm_m2": 9.89, "lowest_plasma_frequency_eV": 4.65, "highest_plasma_frequency_eV": 6.18, "resistivity_times_mean_free_path_along_best_axis_1e-16_ohm_m2": 7.68, "resistivity_times_mean_free_path_along_worst_axis_1e-16_ohm_m2": 11.6}, "structure": {"cell": {"a": 4.254, "c": 3.05}, "sites": [["Ru", "2e", 0, 0.5, 0.5], ["Ti", "1a", 0, 0, 0], ["Al", "1c", 0.5, 0.5, 0]], "relaxed_in": "r²SCAN", "starting_structure": "a calculated one from the Open Quantum Materials Database"}, "ground_state": {"method": "r²SCAN", "program": "dft", "energy_above_hull_meV_per_atom": 0, "magnetic_order": "none"}, "notes_on_the_results": {"notes": ["The plasma frequency is 4.65 eV in the ab plane and 6.18 along c, with a root mean square of 5.21. On their own k-mesh, these sums have 0.57 states per eV and atom at the Fermi level.", "The resistivity times λ is 11.6 × 10⁻¹⁶ Ω m² in the ab plane and 7.68 along c, with a harmonic mean of 9.89."]}, "run_times": {"this_property": ["r²SCAN single point with band energies, 3 runs (4 atoms, 784 k-points): from 11 s (bands at 135 k-points) to 15 s (bands at 320 k-points) on 4 vCPUs (Intel Xeon), summing to 40 s.", "BoltzTraP2, band interpolation and Boltzmann transport, 2 runs (4 atoms, 5 bands): 7 s (135 irreducible k-points) and 7 s (336 irreducible k-points) on 4 vCPUs (AMD EPYC).", "Together these used 3.6 vCPU-minutes."]}}